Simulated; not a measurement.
{"formula": "BaMoO3", "space_group": "P4/mmm", "property": "a calculation that gave no result", "of": {"calculation": "a core-hole calculation", "settings": {"element": "Mo", "functional": "hse06"}}, "method": {"name": "a core-hole calculation in HSE06, for the crystal as relaxed in r²SCAN+U (U = 2.7 eV on Mo)", "program": "dft"}, "notes": ["The remaining notes are on the crystal's structure and ground state.", "r²SCAN+U can choose the wrong magnetic order, or give one to a crystal that really has none.", "With a U, an order of the d orbitals can distort a crystal far more than it really does."], "caution": "The crystal's structure or ground state is in some doubt; see the notes after the results.", "structure": {"cell": {"a": 4.135, "c": 3.965}, "sites": [["Ba", "1a", 0, 0, 0], ["Mo", "1d", 0.5, 0.5, 0.5], ["O", "1c", 0.5, 0.5, 0], ["O", "2e", 0, 0.5, 0.5]], "relaxed_in": "r²SCAN+U (U = 2.7 eV on Mo)", "starting_structure": "a calculated one from the Materials Project"}, "ground_state": {"method": "r²SCAN+U", "program": "dft", "energy_above_hull_meV_per_atom": 20, "magnetic_order": "antiferromagnetic"}, "notes_on_the_results": {"notes": ["The electrons did not reach self-consistency.", "The remaining notes are on the crystal's structure and ground state.", "The crystal's relaxation began in space group Pm-3m with 5 atoms in the primitive cell, and didn't keep that symmetry.", "The crystal lies 20 meV per atom above another structure of this formula, one built by analogy with a form of SrMoO₃, in space group P4/mmm too but with its atoms arranged differently.", "Against the structure on which the magnetic orders were first compared, the lowest one's relaxation strains the crystal by up to 3.0%.", "The Mo ions lie on a symmetry axis and, by a rough count from the net moment, may have their d level partly filled. Uniform strains that split it led to no clearly lower state, but only parallel spins, which gained nothing by it, were started from a Jahn–Teller distortion that alternates from ion to ion. So r²SCAN+U could have missed a gap that needs such a distortion, or an order of the orbitals or charges.", "The crystal comes out as a metal with its U, which suits insulators: a U favours moments, and an order of charges or orbitals that would open a gap can be missed."]}, "run_times": {"this_calculation": ["HSE06 single point (10 atoms, 300 k-points, spin-polarised): 4.6 min on 16 vCPUs (AMD EPYC).", "HSE06 ΔSCF core-level binding energy from a ground state and a core-hole run, with its SCF unconverged (40 atoms, 75 k-points, spin-polarised): 19 min on 32 vCPUs (AMD EPYC).", "Together these used 11 vCPU-hours."]}}